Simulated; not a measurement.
{"formula": "SnS2", "space_group": "P-3m1", "property": "the elastic constants, and the bulk, shear and Young's moduli", "method": {"name": "small strains, starting from the crystal as relaxed in rev-vdW-DF2", "program": "VASP 6.6.1", "run_in": "rev-vdW-DF2", "as_run": ["VASP strained the relaxed crystal, in rev-vdW-DF2."], "by_quantity": ["bulk modulus: rev-vdW-DF2, Hill's mean"], "in_general": "The cell is strained slightly along each independent direction, its atoms are relaxed, and the elastic constants are read from the stresses, in the ground state's own method and magnetic order. The moduli are Hill's means for a dense polycrystal at 0 K. They say how a perfect crystal gives at first, and nothing of when it yields or breaks. Our DFT code, VASP or ABINIT gives the forces and stresses, and our own scripts fit the constants to them. Outside our DFT code they also relax the atoms, and they correct VASP's stress for its cutoff."}, "notes": ["VASP strained the relaxed crystal, in rev-vdW-DF2."], "caution": "Some of these results are doubtful; see the notes after them.", "structure": {"cell": {"a": 3.688, "c": 5.882}, "sites": [["Sn", "1a", 0, 0, 0], ["S", "2d", "1/3", "2/3", 0.252]], "relaxed_in": "rev-vdW-DF2", "starting_structure": "a measured one from the Crystallography Open Database"}, "values": {"bulk_modulus_in_GPa": 34, "shear_modulus_in_GPa": 21, "Young's_modulus_in_GPa": 53}, "notes_on_the_results": {"notes": ["Elastic constants in GPa (atoms relaxed under strains of about 1%, x along a and y in the plane of a and b): C₁₁ = 121, C₁₂ = 31.9, C₁₃ = 13.2, C₃₃ = 27.7, C₄₄ = 9.6, C₁₄ = −1.1.", "A polycrystal, by Hill's mean: bulk modulus 34.0 GPa, shear modulus 21.2 GPa, Young's modulus 52.6 GPa, Poisson's ratio 0.24. The crystal is so anisotropic that the mean is only a rough guide, since Reuss's and Voigt's bounds put the bulk modulus between 25.0 and 42.9 GPa and the shear modulus between 15.6 and 26.8 GPa."]}, "run_times": {"this_calculation": ["The learned potential PET-OMat, finite-difference Hessian to precondition DFT's relaxation, 5 runs (3 atoms): 8 to 9 s each on 4 vCPUs (AMD EPYC), summing to 42 s.", "VASP, rev-vdW-DF2 relaxation in a fixed cell for the elastic constants, 5 runs (3 atoms, 288 k-points): from 21 s (2 steps) to 69 s (3 steps) on 16 vCPUs, summing to 4.5 min.", "Together these used 76 vCPU-minutes."]}}